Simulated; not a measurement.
{"formula": "Ga2Te2S", "space_group": "Cc", "property": "spin–orbit splittings at the band edges", "method": {"name": "r²SCAN with spin–orbit coupling", "program": "dft", "known_error": "In our tests on 11 semiconductors with no atom heavier than tellurium, r²SCAN's split-off energies were typically 5% under the measured ones (in Carrier and Wei, arXiv:cond-mat/0403409), while its gaps are usually too narrow, and its spin splittings have had only one test against measurement (Sakano et al., arXiv:1205.3005)."}, "notes": ["The bands, and so the gap, were made self-consistent with spin–orbit coupling, with no atom moved.", "Coordinates of k are in the reciprocal axes of the conventional cell.", "The remaining notes are on the crystal's structure and ground state.", "The gap in r²SCAN+rVV10 is typically 20 to 30% too narrow, by our tests.", "With spin–orbit coupling a gap in r²SCAN+rVV10 is usually too narrow, so it needn't be nearer the real one than the gap without."], "values": {"r²SCAN_gap_without_the_coupling_eV": 1.8, "r²SCAN_gap_with_the_coupling_eV": 1.62, "valence_top_at": "Γ", "conduction_bottom_at": "near k = (0.04, 0, 0.02)", "valence_spin_splitting_meV": 0, "valence_spin_splitting_coefficient_α_eV_Å": 0.2, "conduction_spin_splitting_meV": 25, "conduction_spin_splitting_coefficient_α_eV_Å": 0.47}, "structure": {"cell": {"a": 12.125, "b": 6.953, "c": 7.892, "beta": 120.95}, "sites": [["Ga", "4a", 0, 0.0535, 0], ["Ga", "4a", 0.151, 0.3874, 0.4987], ["Te", "4a", 0.0086, 0.4153, 0.1098], ["Te", "4a", 0.3525, 0.3875, 0.1133], ["S", "4a", 0.1899, 0.0906, 0.6217]], "relaxed_in": "r²SCAN+rVV10", "starting_structure": "a calculated one from the Open Quantum Materials Database"}, "ground_state": {"method": "r²SCAN+rVV10", "program": "dft", "energy_above_hull_meV_per_atom": 33, "magnetic_order": "none"}, "notes_on_the_results": {"notes": ["Without the coupling, the valence edge at Γ has three levels within 298 meV. With it, the second pair of levels there lies 145 meV lower than the first, and the third 567 meV lower. The closest fit to one threefold level has a split-off energy of 423 meV. That doesn't count as a value, since without the coupling another level lies 490 meV lower, and the coupling here may be strong enough to mingle the two.", "Without the coupling, the conduction edge isn't a threefold level that lies clear of the other bands, so it gets no split-off energy.", "Spins at the valence edge: the band's two branches lie within 1 meV of each other. Near Γ they part by 2αk, with a linear coefficient α of 0.20 eV Å along [0 1 0], 0.12 along [3 0 −1], and next to nothing at right angles to both. The spins keep mostly to one axis, along [2 0 3]. Their component along it makes up 99% of their squared length, with each direction of k weighted by its splitting squared. But the spin–orbit field that splits the branches keeps less to one axis than the spins do, since they follow it more fully along some axes than along others. The field's share, which is the largest α² over the sum of α² along α's three principal axes, is 72%, and counts as the overall share. Rashba's pattern makes up 54% of the spins' squared length, with the same weights.", "Spins at the conduction edge: the band's two branches lie 25 meV apart. The edge lies 0.039 Å⁻¹ from Γ, where time reversal makes them meet, and 4.3 meV lower than the band there. Near Γ they part by 2αk, with a linear coefficient α of 0.47 eV Å roughly across [1 0 3] and next to nothing along it. The edge's offset is partly in a direction with less splitting, and parts the levels only as 0.028 Å⁻¹ would at the largest α. The spins circle round the point at right angles to k, in Rashba's pattern. Their component along any one axis makes up at most 52% of their squared length, with each direction of k weighted by its splitting squared. Rashba's pattern makes up 99% of the spins' squared length, with the same weights."]}, "run_times": {"this_property": ["r²SCAN single point, 2 runs (10 atoms): 14 s (36 k-points) and 24 s (135 k-points) on 4 vCPUs (AMD EPYC).", "r²SCAN single point with band energies (10 atoms, 36 k-points, bands at 77 k-points): 11 s on 16 vCPUs (AMD EPYC).", "r²SCAN single point with band energies (10 atoms, 36 k-points, bands at 20 k-points): 12 s on 4 vCPUs (AMD EPYC).", "r²SCAN+SOC single point with band energies (10 atoms, 36 k-points, with a search for the band edges over many further k-points): 72 s on 16 vCPUs (AMD EPYC).", "Together these used 25 vCPU-minutes."]}}